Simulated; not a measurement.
{"formula": "Rb2MgZn2S4", "space_group": "C2/m", "property": "band gap", "method": {"name": "HSE06, without phonons or spin–orbit coupling, but for the values that name the coupling", "program": "dft", "known_error": "In our tests on 150 semiconductors to which it gave 1 to 4 eV, HSE06 missed the measured gap by 0.3 eV on average, and was up to about 1 eV too narrow in ionic ones."}, "notes": ["Coordinates of k are in the reciprocal axes of the conventional cell."], "values": {"band_gap_eV": 3.75, "gap_type": "direct", "valence_top_at": "Γ", "conduction_bottom_at": "Γ", "least_direct_gap_eV": 3.75, "band_gap_with_spin_orbit_eV": 3.75}, "structure": {"cell": {"a": 15.147, "b": 3.85, "c": 7.619, "beta": 107.78}, "sites": [["Rb", "4i", 0.1249, 0, 0.5381], ["Mg", "2a", 0, 0, 0], ["Zn", "4i", 0.3293, 0, 0.0184], ["S", "4i", 0.2071, 0, 0.17], ["S", "4i", 0.4774, 0, 0.2112]], "relaxed_in": "r²SCAN", "starting_structure": "a calculated one from the Alexandria database"}, "ground_state": {"method": "r²SCAN", "program": "dft", "energy_above_hull_meV_per_atom": 17, "band_gap_eV": 3.24, "magnetic_order": "none"}, "notes_on_the_results": {"notes": ["The valence bands are as high at a point near k = (0, 0.17, 0), to within 0.01 eV.", "Spin–orbit coupling doesn't change the gap in r²SCAN on this structure, and so is taken not to change HSE06's."]}, "run_times": {"this_property": ["HSE06 single point with band energies (9 atoms, 36 k-points, bands at 5 k-points): 16 s on 16 vCPUs (Intel Xeon).", "r²SCAN+SOC single point with band energies (9 atoms, 48 k-points, with a search for the band edges over many further k-points): 12 s on 16 vCPUs (Intel Xeon).", "Together these used 7.5 vCPU-minutes.", "Of these, the runs added for a study of the band edges with spin–orbit coupling (methods run: r²SCAN+SOC) used 3.2 vCPU-minutes.", "A calculation may also rest on runs that weren't added for it."]}}